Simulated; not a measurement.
{"formula": "LaC2", "space_group": "I4/mmm", "property": "relaxed structure and ground state", "method": {"name": "revPBE+D3", "program": "dft", "in_general": "The crystal is relaxed with density functional theory in a plane-wave PAW code, using revPBE+D3, with spin. That is revPBE, a GGA functional, with the D3(BJ) correction for dispersion forces. DFT starts from a learned potential's guess (PET-MAD or PET-OMat) where that lies near the starting structure, and from the starting structure too where the guess goes far. A few collinear magnetic orders are tried wherever a moment survives, and the relaxation keeps the starting symmetry unless such an order lowers it. All this is at 0 K, for perfectly ordered crystals, without zero-point energy, spin–orbit coupling or a Hubbard U."}, "structure": {"cell": {"a": 3.907, "c": 6.535}, "sites": [["La", "2a", 0, 0, 0], ["C", "4e", 0, 0, 0.4008]], "relaxed_in": "revPBE+D3", "starting_structure": "a measured one from the Crystallography Open Database", "before_relaxation": {"space_group": "I4/mmm", "cell": {"a": 3.934, "c": 6.572}, "sites": [["La", "2a", 0, 0, 0], ["C", "4e", 0, 0, 0.403]]}}, "values": {"volume_Å3_per_atom": 16.63, "density_g_per_cm3": 5.42, "formation_energy_eV_per_atom": -0.164, "band_gap_eV": 0.0, "magnetic_order": "none"}, "measured": ["Measured at an unlisted temperature: a = 3.934 Å and c = 6.572 Å (Atoji et al., Journal of the American Chemical Society 80, 1804, 1958; COD 4124622). The relaxed volume is 1.9% smaller. In the measured cell, the relaxed fractional coordinates put every atom within 0.02 Å of its measured place."], "notes_on_the_results": {"notes": ["Relaxed LaC₂: space group I4/mmm, 3 atoms in the primitive cell, 16.63 Å³ per atom, 5.42 g/cm³", "Neighbours: La has 10 C (2 at 2.62 and 8 at 2.84 Å) and 4 La at 3.91 Å. C has 1 C at 1.30 Å and 5 La (1 at 2.62 and 4 at 2.84 Å).", "Formation energy: −0.164 eV per atom, from double hcp La (space group P6_3/mmc) and graphite (space group P6_3/mmc).", "Magnetism: no moments. No lower state came from starting with parallel spins.", "Band gap (revPBE+D3): none, so it is a metal. The density of states at the Fermi level, averaged over about 0.1 eV, is 0.34 per eV per atom."]}, "run_times": {"this_calculation": ["revPBE+D3 single point, 4 runs (3 atoms): from 3 s (200 k-points, spin-polarised) to 5 s (9×9×9 k-mesh, spin-polarised, light settings) on 4 vCPUs, summing to 14 s.", "revPBE+D3 relaxation, 2 runs (3 atoms): 4 s (800 k-points, 6 steps) and 8 s (4,500 k-points, 5 steps) on 4 vCPUs (AMD EPYC).", "revPBE+D3 single point with band energies (3 atoms, 800 k-points, bands at 349 k-points): 4 s on 4 vCPUs (AMD EPYC).", "s-dftd3, D3 dispersion energies at several volumes (3 atoms): 1 s on 4 vCPUs (Intel Xeon).", "Together these used 2.1 vCPU-minutes."]}}